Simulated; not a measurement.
{"material": "amorphous Al₅₀Si₅₀ oxynitride with 9% N", "family": "silicate glasses and oxynitrides", "design": {"base": "Si", "second": "Al", "second_percent": 50, "third": null, "third_percent": 0, "fourth": null, "fourth_percent": 0, "nitrogen": 9}, "nominal_atomic_percent": {"Al": 18.69, "N": 5.64, "O": 56.98, "Si": 18.69}, "method": "One cell of this glass, which learned potentials quenched from the melt and DFT then relaxed. One cell's values scatter about the glass's. Springs kept the hot anions from pairing. So fast a quench leaves more disorder than a real glass has, and the composition may really crystallise or unmix. VASP then calculated the cells in r²SCAN+rVV10 at one k-point, without spin. A cell counts as relaxed if no force is over 0.15 eV/Å. A learned potential proposes how the ions follow a strain or a field, and directions in which it slides are pinned. That can leave one cell's modulus a fifth too high. The moduli are Voigt's averages, an upper bound. Neighbours are counted within 1.32 times the cation's usual distance to its three nearest anions, and their means are over the cations. The mean bond length averages each kind of bond's median. The formation energy is from the elements' crystals and molecules, whose runs had their own cutoff and k-meshes, with no correction. The electrons' responses are plain r²SCAN's. The spectrum is of independent electrons on a finer mesh, with the empty bands raised by HSE06's shift. Tauc's line is fitted where α is 30,000 to 200,000 per cm, and no gap is given where it ends well below the cells' lowest transitions. The index is at 633 nm, from ε∞ in a finite field, with that spectrum's dispersion.", "check_against_measurements": {"summary": "Against measurements on dense films and bulk glasses of oxides and oxynitrides, this method's mean error, and its root-mean-square error in a change, were: density 1% low and 5% (45 cases); Young's modulus 18% low and 21% (29 cases); index 1% high and 3% (34 cases); dielectric constant κ 3% low and 37% (76 cases); Tauc gap 13% low and 23% (31 cases, and 1 with no value). Over amorphous materials of all sorts, they were 1% high and 2% for 50 bond lengths, and 1% high and 13% for 53 coordination numbers. No formation energy or thermal conductivity was compared.", "properties": {"density": {"bar": "met", "least_change_taken_as_resolved": "12%"}, "Young's modulus": {"bar": "missed, with an error in a change of 21% (23% among films), against a bar of 11% and 64% for predicting no change", "least_change_taken_as_resolved": "26%"}, "refractive index": {"bar": "missed, with an error in a change of 4.1% among films, against a bar of 3.5% and 19% for predicting no change", "least_change_taken_as_resolved": "7%"}, "dielectric constant κ": {"bar": "missed, with an error in a change of 37% (45% among films), against a bar of 15% and 90% for predicting no change", "least_change_taken_as_resolved": "45%"}, "Tauc gap": {"bar": "missed, with an error in a change of 23%, against a bar of 9% and 39% for predicting no change", "least_change_taken_as_resolved": "26%"}, "mean bond length": {"bar": "missed, with an error in a change of 2.7% among films, against a bar of 2% and 22% for predicting no change", "least_change_taken_as_resolved": "4%"}, "mean coordination number": {"bar": "missed, with an error in a change of 13% (15% among films), against a bar of 10% and 69% for predicting no change", "least_change_taken_as_resolved": "17%"}}}, "atoms_in_the_cell": {"Al": 18, "N": 6, "O": 56, "Si": 19}, "density_g_per_cm3": 2.815, "youngs_modulus_gpa": 112.758, "mean_coordination": 4.243, "mean_bond_length_angstrom": 1.734, "formation_energy_ev_per_atom": -2.818, "static_dielectric_constant": 6.651, "refractive_index": 1.642, "tauc_gap_ev": 5.959, "bulk_modulus_gpa": 75.571, "shear_modulus_gpa": 45.056, "electronic_dielectric_constant": 2.656, "hse06_gap_between_levels_at_gamma_ev": 5.191, "failures": [], "structure_from_the_learned_potential": {"cubic_cell_side_angstrom": 10.64, "positions_angstrom": {"Al": [[0.088, 7.161, 5.061], [0.432, 1.717, 2.337], [5.21, 2.192, 3.523], [2.403, 7.569, 2.437], [5.667, 7.98, 0.16], [9.098, 2.824, 6.897], [4.175, 6.025, 6.923], [8.561, 0.056, 2.414], [7.3, 4.726, 3.107], [7.894, 7.656, 3.299], [7.402, 0.17, 10.323], [2.58, 8.338, 10.088], [5.234, 9.972, 9.068], [5.298, 4.29, 0.991], [2.829, 3.779, 2.888], [7.334, 5.6, 0.041], [8.407, 7.636, 6.362], [10.181, 3.886, 3.995]], "N": [[5.505, 6.012, 0.084], [6.596, 6.377, 3.348], [7.266, 4.15, 1.287], [4.667, 3.673, 10.026], [2.303, 5.675, 6.735], [3.659, 6.361, 8.73]], "O": [[5.44, 0.547, 2.983], [2.776, 4.808, 4.298], [4.904, 6.55, 5.516], [4.263, 8.702, 9.762], [0.249, 5.108, 5.191], [6.834, 3.147, 3.914], [9.073, 3.034, 5.081], [2.434, 4.619, 1.353], [0.979, 3.168, 3.231], [9.813, 7.987, 9.691], [10.219, 9.841, 7.79], [4.803, 2.256, 7.772], [7.451, 9.314, 2.876], [7.52, 6.241, 6.687], [5.384, 8.696, 4.188], [1.398, 0.707, 4.487], [7.599, 1.224, 1.171], [10.124, 7.363, 6.978], [7.58, 3.599, 7.104], [10.573, 5.6, 0.936], [1.728, 1.285, 1.302], [10.312, 3.093, 8.043], [1.276, 5.367, 9.421], [5.552, 0.934, 9.903], [5.539, 5.107, 7.862], [6.63, 9.259, 9.871], [1.814, 9.846, 10.235], [8.761, 9.814, 0.697], [7.625, 7.303, 0.393], [9.473, 2.58, 2.162], [9.217, 5.172, 3.124], [8.847, 2.778, 10.193], [8.593, 1.152, 6.441], [9.363, 7.622, 1.98], [7.879, 5.261, 9.111], [0.33, 1.133, 9.685], [1.769, 2.975, 5.887], [3.439, 2.281, 3.928], [3.846, 6.875, 3.06], [2.063, 9.227, 2.883], [4.657, 3.553, 2.408], [0.646, 3.365, 10.632], [7.925, 9.211, 6.829], [8.968, 7.453, 4.678], [3.513, 0.874, 6.022], [8.183, 0.496, 8.823], [0.52, 8.869, 4.933], [5.275, 8.886, 1.584], [1.493, 7.808, 8.517], [5.299, 10.314, 7.395], [6.06, 1.559, 5.495], [10.389, 0.019, 2.81], [8.12, 0.862, 3.879], [3.03, 1.477, 9.622], [2.182, 7.301, 0.747], [0.797, 6.75, 3.28]], "Si": [[7.216, 5.039, 7.673], [1.762, 0.775, 10.407], [5.118, 7.058, 4.008], [8.939, 8.248, 0.387], [8.691, 10.465, 7.472], [2.49, 1.712, 5.123], [10.347, 2.609, 9.566], [10.563, 8.337, 8.255], [4.736, 5.259, 9.388], [2.061, 6.188, 8.315], [1.243, 4.822, 0.31], [4.985, 1.062, 6.678], [10.232, 6.252, 2.327], [7.671, 1.938, 4.913], [8.277, 2.739, 1.058], [5.752, 9.626, 2.91], [4.502, 2.124, 9.376], [1.816, 4.606, 5.545], [0.958, 9.915, 3.797]]}}, "structure_relaxed_by_dft": {"cubic_cell_side_angstrom": 10.566, "positions_angstrom": {"Al": [[0.137, 7.075, 5.061], [0.508, 1.638, 2.524], [5.19, 2.182, 3.534], [2.375, 7.476, 2.398], [5.654, 7.893, 0.146], [9.042, 2.777, 6.855], [4.094, 5.968, 6.858], [8.486, 0.047, 2.386], [7.216, 4.723, 3.115], [7.86, 7.622, 3.282], [7.346, 0.192, 10.249], [2.559, 8.267, 10.019], [5.21, 9.862, 8.98], [5.259, 4.265, 0.991], [2.834, 3.79, 2.879], [7.308, 5.541, 0.026], [8.351, 7.548, 6.314], [10.059, 3.837, 3.893]], "N": [[5.473, 5.958, 0.064], [6.543, 6.38, 3.344], [7.223, 4.136, 1.301], [4.647, 3.617, 9.956], [2.206, 5.723, 6.639], [3.588, 6.261, 8.663]], "O": [[5.384, 0.576, 2.879], [2.805, 4.783, 4.311], [4.851, 6.567, 5.505], [4.239, 8.591, 9.662], [0.206, 5.074, 5.117], [6.8, 3.147, 3.922], [9.034, 2.991, 5.06], [2.466, 4.643, 1.35], [1.021, 3.205, 3.24], [9.762, 7.953, 9.612], [10.157, 9.814, 7.7], [4.704, 2.204, 7.69], [7.368, 9.246, 2.829], [7.499, 6.111, 6.548], [5.278, 8.695, 4.154], [1.324, 0.778, 4.301], [7.597, 1.256, 1.164], [10.062, 7.298, 6.946], [7.491, 3.489, 7.066], [10.464, 5.476, 0.955], [1.734, 1.285, 1.38], [10.275, 3.033, 7.974], [1.133, 5.449, 9.333], [5.534, 0.898, 9.819], [5.48, 5.061, 7.772], [6.615, 9.176, 9.781], [1.792, 9.745, 10.283], [8.685, 9.768, 0.68], [7.585, 7.24, 0.398], [9.458, 2.608, 2.272], [9.107, 5.184, 3.112], [8.903, 2.869, 10.203], [8.479, 1.12, 6.368], [9.336, 7.606, 1.955], [7.823, 5.229, 9.009], [0.314, 1.094, 9.693], [1.744, 2.956, 5.878], [3.425, 2.277, 3.918], [3.817, 6.809, 3.021], [2.072, 9.142, 2.83], [4.656, 3.569, 2.435], [0.853, 3.352, 10.46], [7.844, 9.097, 6.844], [8.951, 7.447, 4.642], [3.397, 0.785, 5.961], [8.135, 0.551, 8.761], [0.612, 8.786, 4.95], [5.2, 8.812, 1.539], [1.522, 7.842, 8.425], [5.257, 10.21, 7.312], [5.941, 1.535, 5.404], [10.282, 10.493, 2.785], [8.044, 0.841, 3.848], [3.009, 1.402, 9.584], [2.106, 7.181, 0.709], [0.817, 6.696, 3.246]], "Si": [[7.151, 4.96, 7.581], [1.747, 0.753, 10.422], [5.068, 7.046, 3.988], [8.885, 8.207, 0.376], [8.605, 10.387, 7.425], [2.441, 1.714, 5.073], [10.359, 2.604, 9.515], [10.503, 8.315, 8.185], [4.697, 5.196, 9.308], [1.991, 6.189, 8.23], [1.277, 4.857, 0.289], [4.885, 1.013, 6.593], [10.158, 6.212, 2.312], [7.613, 1.913, 4.898], [8.281, 2.765, 1.115], [5.675, 9.577, 2.853], [4.459, 2.078, 9.309], [1.766, 4.585, 5.494], [0.95, 9.791, 3.749]]}}, "run_times": ["melt and quench on the learned potential PET-MAD-S 1.6 (with VASP's single points, to correct its pressure), 6 runs (99 to 104 atoms): 5,525 to 5,750 s each on 4 vCPUs (AMD EPYC).", "r²SCAN+rVV10 relaxation in VASP, 6 runs (99 to 104 atoms): 172 to 559 s each on 16 vCPUs (AMD EPYC, Intel Xeon).", "r²SCAN response to a field in VASP, 4 runs (99 atoms): 807 to 1,143 s each on 16 vCPUs (AMD EPYC, Intel Xeon).", "r²SCAN+rVV10 force constants in VASP, 4 runs (99 atoms): 374 to 587 s each on 16 vCPUs (AMD EPYC, Intel Xeon).", "r²SCAN+rVV10 elastic constants in VASP, 5 runs (99 to 104 atoms): 671 to 891 s each on 16 vCPUs (AMD EPYC).", "HSE06 levels in VASP, 4 runs (99 atoms): 100 to 137 s each on 16 vCPUs (AMD EPYC, Intel Xeon).", "r²SCAN optical spectrum in VASP, 4 runs (99 atoms): 288 to 510 s each on 16 vCPUs (AMD EPYC, Intel Xeon).", "r²SCAN+rVV10 elastic constants in VASP, with no result: 556 s on 16 vCPUs (Intel Xeon).", "r²SCAN response to a field in VASP (again, by damped steps, as the Born charges had missed their sum rule) (99 atoms): 2,735 s on 16 vCPUs (AMD EPYC)."]}